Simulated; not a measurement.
{"defect": "interstitial F", "place": "2.6 Å from the electrode's outer plane at interface 1", "stack": "monoclinic HfO₂(010) between TiN(001) electrodes with 3.7 more O per nm²", "series": ["Interstitial F, in a stack of monoclinic HfO₂(010) between TiN(001) electrodes with 3.7 more O per nm², by its depth", "Interstitials at interface 1, in a stack of monoclinic HfO₂(010) between TiN(001) electrodes with 3.7 more O per nm², by the element", "Interstitial F at the interface, for monoclinic HfO₂ between electrodes, by the electrode"], "model": "The clean cell has 296 atoms and an area of 107 Å², with sides of 10.6 and 10.7 Å. It repeats the electrode and the oxide with no vacuum, so it's a shorted capacitor with two interfaces, whose outer planes of metal are 21.8 Å apart. The electrode is 5 atomic planes of rock-salt TiN(001). It's strained by +2.5% and −3.0% in the plane, to fit the oxide, which has r²SCAN's lattice. The oxide has 4 O atoms beyond its formula for each interface. From interface 1 to 2, its planes of 8 cations have 12, 16, 16, 16, 16, 16, 16 and 12 O atoms before, between and after them. The learned potential PET-MAD annealed its faces from 2200 K, with springs that kept the electrode whole and the layers from mixing. r²SCAN took the lowest of 3 such stacks, tried 14 local disturbances on it (none of the last round lowered it by over 0.06 eV), and relaxed its atoms and period. It is one model, and a real interface has many structures. ", "method": "Plane-wave PAW DFT, with waves that fade out about a cutoff of 510 eV and end at 561, a shifted 2×2×1 k-mesh and 0.2 eV of Gaussian smearing, extrapolated to none. The meta-GGA r²SCAN relaxed all the atoms. The screened hybrid HSE06, the meta-GGA LAK and the GGA PBEsol are single points on its structures. Each functional's last run had a search for lower electronic states, and a free spin unless a note says otherwise. A hybrid gives the oxide the widest gap of these, and is the least suited to the metal. The learned potential PET-MAD tried it in 14 voids of this region, and relaxed 28 more starts around the best. r²SCAN relaxed 5 of the resulting forms. Before r²SCAN's lowest form was chosen, another learned potential relaxed 64 distortions of the best so far, which gave no new form to try. The lattice is the clean stack's. Every formation energy includes r²SCAN's step to a 4×4×1 mesh, which is −0.00 eV. The oxide's band edges are its bulk's in the same functional, lined up by the potential at its inner atoms. The cell is neutral, so any charge on the defect comes from the electrodes, whose Fermi level sets it. Every value is for this cell's 9.4 × 10¹³ defects per cm², with no correction to a lone defect. Inside the oxide that density favours smaller charges, lowers a positive defect's levels and raises a negative one's. No value has vibrations or temperature.", "known_errors": "Against 10 measured barriers for electrons, in stacks with stoichiometric interfaces, HSE06 was 1.34 eV off on average (42% of their size), mostly too low. That failed our check, as it did no better between like cases than predicting no change. Against 8 measured barriers for electrons, in stacks with oxidised interfaces, HSE06 was 0.80 eV off on average (25% of their size), mostly too low. That failed our check, as it did no better between like cases than predicting no change. A defect's shift of the barrier had the measured sign in 9 of 9 cases in HSE06, as a median over sites, though 7 of those medians were under 0.1 eV. No formation energy or size of a shift was checked. Where this model's barriers differ from a real gate's, a defect inside the oxide can take another charge there, and its energy differs by about its charge times that. In r²SCAN, doubling the cell's area (at one k-point) lowered the formation energies of charged defects inside the oxide by 0.07 to 0.21 eV in HfO₂ (four cases, averaging 3.5% of their mean size) and by 0.4 to 0.5 eV in SiO₂ (three, 23%). It moved two in amorphous Al₂O₃ by −0.1 and +0.7 eV, the second of which had rebuilt the small cell's glass, and two at an interface by up to 0.06 eV. A harder search, from other random starts, agreed within 0.02 eV in 22 of 23 sampled cases, and lowered one O vacancy in a glass by 1.4 eV (23%). Both used only PET-MAD. Further starts from another learned potential lowered 5 of 50 cases by over 0.1 eV, by a median of 0.4 eV (19%) and up to 4.8, and the method says whether this case had those. No search annealed, so a lower form can still be missed, above all in a glass.", "notes": ["In r²SCAN the bonding also changed over 5 Å from the defect (Hf132–O290), which is particular to this model, and the bands' shifts include that dipole.", "The barrier's shift is this form's, and not the defect's in general. In r²SCAN another form is 0.05 eV higher, and at this cell's density shifts it by +0.23 eV instead of −0.01."], "conventions": "A formation energy exchanges atoms with F₂ molecules. Edges and peaks count from the Fermi level, and the near atoms' places from the defect, with z rising through the oxide from interface 1 to 2. The barrier runs from the Fermi level to the oxide's conduction edge. The bands' shift fades towards a far electrode because the two are shorted. The barrier's shift follows that of the bands back to the nearer interface, and a positive one raises the electrode's effective work function. A peak is one in the density of Kohn–Sham states on the oxide's atoms near the defect, between −5 and +2.8 eV, and isn't a charge transition level. An orbital of both spins that lay wholly on those atoms would count as two states.", "formation_energy_eV": {"HSE06": -3.24, "LAK": -3.22, "r²SCAN": -3.3, "PBEsol": -3.01}, "electron_barrier_of_the_clean_interface_eV": {"HSE06": 1.96, "LAK": 1.81, "r²SCAN": 1.71, "PBEsol": 1.47}, "shift_of_that_barrier_eV": {"HSE06": 0.01, "LAK": -0.01, "r²SCAN": -0.01, "PBEsol": -0.01}, "agreement_of_the_functionals": {"formation_energy": "the same sign in all, with a spread of 0.29 eV, or 9% of its mean size", "shift_of_the_barrier": "within 0.02 eV of zero in all, with a spread of 0.02 eV"}, "relaxed_structure": {"r²SCAN": {"bonds_angstrom": {"F297": {"Hf135": 2.02, "Hf130": 2.1}}, "new_bonds_between_host_atoms_angstrom": {"Hf129–O292": 2.29, "Hf132–O290": 2.48}, "broken_bonds_angstrom": {"O123–Hf135": 3.19, "Hf130–O292": 3.05}, "largest_move_of_a_host_atom_angstrom": {"within 5 Å": 0.78, "beyond": 0.33}, "near_atoms_angstrom": {"F297": [0.0, 0.0, 0.0], "Hf135": [-0.02, 1.71, 1.07], "Hf130": [-1.75, -1.06, 0.46], "O291": [2.21, -0.65, -0.69], "O289": [-0.49, -2.36, -0.58], "O123": [-2.36, 0.43, -0.67], "O145": [1.13, 0.49, 2.19], "O141": [-1.53, 0.4, 1.96], "N102": [-0.02, 0.0, -2.66], "O127": [0.4, 2.71, -0.6], "O149": [-0.4, -2.0, 2.05], "Ti113": [2.0, -0.46, -2.44], "Ti118": [-2.09, 0.46, -2.46], "Ti105": [0.34, 2.16, -2.46], "Ti114": [-0.35, -2.17, -2.54], "Hf133": [0.81, -3.21, 0.78], "Hf157": [-0.15, -0.46, 3.48]}}}, "other_minima_without_the_electronic_search": {"r²SCAN": [{"eV_higher": 0.05, "bonded_to": "two Hf"}, {"eV_higher": 0.15, "bonded_to": "two Hf"}, {"eV_higher": 0.23, "bonded_to": "one Hf and one Ti"}]}, "electrons": {"HSE06": {"oxide_edges_nearest_the_defect_in_the_clean_stack_eV": {"valence": -3.72, "conduction": 1.96}, "those_edges_as_the_layer_of_defects_shifts_them_eV": {"valence": -3.7, "conduction": 1.98}, "peaks_that_it_adds_in_that_gap": "none found", "bader_electrons_gained_by_the_electrode": -0.41, "bader_charges": {"F297": -0.78, "Hf135": 2.72, "Hf130": 2.77}, "their_changes_from_the_clean_stack": {"Hf135": 0.01, "Hf130": 0.02}, "spin_on_the_near_atoms_muB": 0.0, "shift_of_the_oxide's_bands_eV_by_distance_from_that_interface": {"5 Å": 0.02, "8 Å": 0.01, "11 Å": -0.01, "14 Å": 0.0, "18 Å": 0.0}}, "LAK": {"oxide_edges_nearest_the_defect_in_the_clean_stack_eV": {"valence": -2.99, "conduction": 1.81}, "those_edges_as_the_layer_of_defects_shifts_them_eV": {"valence": -3.01, "conduction": 1.8}, "peaks_that_it_adds_in_that_gap": "none found", "bader_electrons_gained_by_the_electrode": -0.41, "bader_charges": {"F297": -0.78, "Hf135": 2.73, "Hf130": 2.77}, "their_changes_from_the_clean_stack": {"Hf135": 0.01, "Hf130": 0.02}, "spin_on_the_near_atoms_muB": 0.0, "shift_of_the_oxide's_bands_eV_by_distance_from_that_interface": {"5 Å": -0.02, "8 Å": -0.01, "11 Å": -0.02, "14 Å": -0.01, "18 Å": -0.01}}, "r²SCAN": {"oxide_edges_nearest_the_defect_in_the_clean_stack_eV": {"valence": -2.87, "conduction": 1.71}, "those_edges_as_the_layer_of_defects_shifts_them_eV": {"valence": -2.88, "conduction": 1.7}, "peaks_that_it_adds_in_that_gap": "none found", "bader_electrons_gained_by_the_electrode": -0.39, "bader_charges": {"F297": -0.77, "Hf135": 2.68, "Hf130": 2.72}, "their_changes_from_the_clean_stack": {"Hf135": 0.01, "Hf130": 0.02}, "spin_on_the_near_atoms_muB": 0.0, "shift_of_the_oxide's_bands_eV_by_distance_from_that_interface": {"5 Å": -0.01, "8 Å": 0.0, "11 Å": -0.02, "14 Å": -0.01, "18 Å": -0.01}}, "PBEsol": {"oxide_edges_nearest_the_defect_in_the_clean_stack_eV": {"valence": -2.5, "conduction": 1.47}, "those_edges_as_the_layer_of_defects_shifts_them_eV": {"valence": -2.52, "conduction": 1.46}, "peaks_that_it_adds_in_that_gap": "none found", "bader_electrons_gained_by_the_electrode": -0.36, "bader_charges": {"F297": -0.74, "Hf135": 2.57, "Hf130": 2.61}, "their_changes_from_the_clean_stack": {"Hf135": 0.01, "Hf130": 0.03}, "spin_on_the_near_atoms_muB": 0.0, "shift_of_the_oxide's_bands_eV_by_distance_from_that_interface": {"5 Å": -0.01, "8 Å": -0.01, "11 Å": -0.02, "14 Å": -0.01, "18 Å": -0.01}}}, "run_times": ["survey of an interstitial's places with the learned potential PET-MAD (297 atoms): 185 s on 16 vCPUs (AMD EPYC).", "search of the defect's forms with the learned potential PET-MAD (297 atoms): 312 s on 16 vCPUs (Intel Xeon).", "relaxation with r²SCAN, 7 runs (296 to 297 atoms): 136 to 786 s each on 16 vCPUs (AMD EPYC, Intel Xeon).", "single point with r²SCAN, 4 runs (296 to 297 atoms): 256 to 1,007 s each on 32 vCPUs (AMD EPYC).", "relaxations with a learned potential, and not DFT (297 atoms): 18 s on one shared H100.", "single point with HSE06 (296 atoms): 221 s on one H100.", "single point with HSE06 (297 atoms): 237 s on one H200.", "single point with LAK, 2 runs (296 to 297 atoms): 731 to 1,801 s each on 32 vCPUs (AMD EPYC, Intel Xeon).", "single point with PBEsol, 2 runs (296 to 297 atoms): 474 to 1,212 s each on 32 vCPUs (AMD EPYC, Intel Xeon)."]}